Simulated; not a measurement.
{"formula": "CaLa3Al8", "space_group": "P3m1", "property": "electric field gradients and quadrupole couplings", "method": {"name": "r²SCAN", "program": "dft", "known_error": "In our tests on 74 crystals, 83 quadrupole couplings of various elements lay typically 10% from the measured ones, and within 25% four times in five, though small ones can be far off."}, "notes": ["The gradients are for atoms at rest. Vzz is the tensor's principal value of largest size. A coupling is the size of eQVzz/h, for the isotope's tabulated quadrupole moment Q (Stone, IAEA, INDC(NDS)-0833, 2021). A site's number counts its element's sites in the structure's order."], "caution": "Some of these results are doubtful; see the notes after them.", "values": {"sites": {"Ca": {"Vzz_1e21_V_per_m2": 0.06, "asymmetry": 0.0, "isotope": "43Ca", "quadrupole_coupling_size_MHz": 0.061, "highest_NQR_line_MHz": 0.013}, "La1": {"Vzz_1e21_V_per_m2": 1.14, "asymmetry": 0.0, "isotope": "139La", "quadrupole_coupling_size_MHz": 5.68, "highest_NQR_line_MHz": 1.22}, "La2": {"Vzz_1e21_V_per_m2": 4.17, "asymmetry": 0.0, "isotope": "139La", "quadrupole_coupling_size_MHz": 20.8, "highest_NQR_line_MHz": 4.45}, "La3": {"Vzz_1e21_V_per_m2": 3.98, "asymmetry": 0.0, "isotope": "139La", "quadrupole_coupling_size_MHz": 19.8, "highest_NQR_line_MHz": 4.25}, "Al1": {"Vzz_1e21_V_per_m2": 2.03, "asymmetry": 0.0, "Vzz_axis": "along c", "isotope": "27Al", "quadrupole_coupling_size_MHz": 7.2, "highest_NQR_line_MHz": 2.16}, "Al2": {"Vzz_1e21_V_per_m2": 1.58, "asymmetry": 0.0, "Vzz_axis": "along c", "isotope": "27Al", "quadrupole_coupling_size_MHz": 5.58, "highest_NQR_line_MHz": 1.67}, "Al3": {"Vzz_1e21_V_per_m2": 1.01, "asymmetry": 0.2, "Vzz_axis": "at 30° to its shortest bond (to Al)", "isotope": "27Al", "quadrupole_coupling_size_MHz": 3.57, "highest_NQR_line_MHz": 1.06}, "Al4": {"Vzz_1e21_V_per_m2": 1.28, "asymmetry": 0.94, "Vzz_axis": "at 31° to its shortest bond (to Al)", "isotope": "27Al", "quadrupole_coupling_size_MHz": 4.55, "highest_NQR_line_MHz": 1.22}}}, "structure": {"cell": {"a": 5.732, "c": 9.371}, "sites": [["Ca", "1a", 0, 0, 0], ["La", "1a", 0, 0, 0.3659], ["La", "1b", "1/3", "2/3", 0.5061], ["La", "1b", "1/3", "2/3", 0.8658], ["Al", "1c", "2/3", "1/3", 0.4293], ["Al", "1c", "2/3", "1/3", 0.9343], ["Al", "3d", 0.4964, 0.5036, 0.1822], ["Al", "3d", 0.8365, 0.1635, 0.684]], "relaxed_in": "r²SCAN", "starting_structure": "a calculated one from the Alexandria database"}, "ground_state": {"method": "r²SCAN", "program": "dft", "energy_above_hull_meV_per_atom": 25, "magnetic_order": "none"}, "notes_on_the_results": {"notes": ["By Löwdin's projections, Al1's p orbital along the axis of Vzz holds 0.61 electrons, and the two across it 0.76 each on average; Al2's p orbital along the axis of Vzz holds 0.63 electrons, and the two across it 0.79 each on average; Al4's p orbital along the axis of Vzz holds 0.66 electrons, and the two across it 0.77 each on average. These counts move charge from anions to cations, so they compare only between sites with like neighbours, and to about 0.03 electron. In our tests an imbalance of under 0.2 electron followed the gradient poorly.", "At Ca, La1, La2 and La3, a coarser mesh of k-points may change the gradient by up to a quarter, or by 0.04 × 10²¹ V/m² where it is small.", "Where the asymmetry is near 1, Vzz's sign and axis say little.", "The remaining notes are on the crystal's structure and ground state.", "Another structure of this formula, one from Alexandria in space group R3m, lies 21 meV per atom below the crystal."]}, "run_times": {"this_property": ["r²SCAN single point with electric field gradients (12 atoms, 847 k-points): 25 s on 16 vCPUs (Intel Xeon).", "r²SCAN single point with electric field gradients (12 atoms, 450 k-points): 30 s on 4 vCPUs (Intel Xeon).", "r²SCAN single point (12 atoms, 450 k-points): 34 s on 4 vCPUs (AMD EPYC).", "Together these used 11 vCPU-minutes."]}}